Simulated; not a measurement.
{"formula": "La2Ir3PdAs4", "space_group": "P-4m2", "property": "plasma frequency and Fermi velocity", "method": {"name": "r²SCAN", "program": "The DFT code and BoltzTraP2 26.3.1", "known_error": "In our tests on 28 metals, its plasma frequencies missed the measured ones by 13% in the median and were mostly too high, most of all in the magnets Fe and FeSn, at 1.7 and 2.6 times the measured."}, "notes": ["BoltzTraP2 interpolated the bands from 680 irreducible k-points. The sums over the Fermi surface are at 300 K, without spin–orbit coupling. The plasma frequency is Drude's, unscreened. All electrons are taken to have one mean free path λ, which isn't calculated. Correlations that make electrons heavier are left out."], "values": {"plasma_frequency_eV": 3.42, "rms_fermi_velocity_1e5_m_per_s": 4.3, "resistivity_times_mean_free_path_1e-16_ohm_m2": 19.2, "lowest_plasma_frequency_eV": 2.33, "highest_plasma_frequency_eV": 3.85, "resistivity_times_mean_free_path_along_best_axis_1e-16_ohm_m2": 15.3, "resistivity_times_mean_free_path_along_worst_axis_1e-16_ohm_m2": 38.3}, "structure": {"cell": {"a": 4.406, "c": 9.783}, "sites": [["La", "2g", 0, 0.5, 0.2542], ["Ir", "1a", 0, 0, 0], ["Ir", "2g", 0, 0.5, 0.6122], ["Pd", "1b", 0.5, 0.5, 0], ["As", "1c", 0.5, 0.5, 0.5], ["As", "1d", 0, 0, 0.5], ["As", "2g", 0, 0.5, 0.8639]], "relaxed_in": "r²SCAN", "starting_structure": "a calculated one from the Alexandria database"}, "ground_state": {"method": "r²SCAN", "program": "dft", "energy_above_hull_meV_per_atom": 28, "magnetic_order": "none"}, "notes_on_the_results": {"notes": ["The plasma frequency is 3.85 eV in the ab plane and 2.33 along c, with a root mean square of 3.42. On their own k-mesh, these sums have 0.46 states per eV and atom at the Fermi level.", "The resistivity times λ is 15.3 × 10⁻¹⁶ Ω m² in the ab plane and 38.3 along c, with a harmonic mean of 19.2."]}, "run_times": {"this_property": ["r²SCAN single point with band energies (10 atoms, 256 k-points, bands at 50 k-points): 34 s on 4 vCPUs (AMD EPYC).", "r²SCAN single point with band energies, 6 runs (10 atoms, 256 k-points): from 16 s (bands at 126 k-points) to 40 s (bands at 680 k-points) on 16 vCPUs (AMD EPYC), summing to 3.1 min.", "BoltzTraP2, band interpolation and Boltzmann transport, 4 runs (10 atoms, 6 bands): from 5 s (50 irreducible k-points) to 9 s (680 irreducible k-points) on 4 vCPUs (AMD EPYC), summing to 24 s.", "Together these used 53 vCPU-minutes."]}}